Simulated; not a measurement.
{"formula": "C10H18Cu3N4O16P4", "space_group": "P-1", "property": "magnetic ground state among collinear orders", "method": {"name": "r²SCAN+rVV10", "program": "dft", "known_error": "On insulators without a U in our tests, it told rightly whether a magnet has a net moment or is an antiferromagnet in 124 of 135, missed measured ordered moments by 0.4 μB on average, and gave an order to 9 of 22 that really have none. Its competing phases and elements may have used one too. Put on one zero, their energies agreed within 0.13 meV per atom in nine of ten, but about one magnetic run in fifty ended in another state."}, "notes": ["The moments are spins alone, and a site's is that within a sphere whose radius is about 0.4 of its atom's shortest bond.", "A label such as Cu1 counts that element's sites, in the structure's order.", "r²SCAN binds monovalent Cu in oxides too weakly against divalent Cu and the metal, by about 0.1 eV for each Cu atom in our test against measurement. So it makes Cu₂O unstable against CuO and Cu, though the real one is stable.", "Without a U, the gap in r²SCAN+rVV10 of a compound with moments on an open d shell can be several times too narrow."], "caution": "Some of these results are doubtful; see the notes after them.", "values": {"magnetic_order": "ferrimagnetic", "kind_of_order_is_decided_in_this_method": false, "net_moment_μB_per_formula_unit": 1.0, "magnetisation_T": 0.023, "site_moments_μB": {"Cu1": -0.72, "Cu2": 0.7, "O2": -0.04, "O3": -0.04, "O4": 0.06, "O5": 0.05, "O7": 0.05, "O8": 0.05}, "list_of_orders": [{"order": "the ground state's order (spins opposed in none of the Cu2–Cu2 pairs at 4.36 Å, all of the Cu1–Cu2 pairs at 4.97 Å and none of the Cu2–Cu2 pairs at 6.19 Å)", "energy_meV_per_magnetic_atom": -8.7}, {"order": "spins opposed in none of the Cu2–Cu2 pairs at 4.36 Å, all of the Cu1–Cu2 pairs at 4.97 Å and all of the Cu2–Cu2 pairs at 6.19 Å", "energy_meV_per_magnetic_atom": -8.7}, {"order": "spins opposed in all of the Cu2–Cu2 pairs at 4.36 Å, none of the Cu1–Cu2 pairs at 4.97 Å and all of the Cu2–Cu2 pairs at 6.19 Å", "energy_meV_per_magnetic_atom": -7.1}, {"order": "parallel spins", "energy_meV_per_magnetic_atom": 0}]}, "structure": {"cell": {"a": 7.274, "b": 8.136, "c": 9.509, "alpha": 105.23, "beta": 107.3, "gamma": 100.9}, "sites": [["N", "2i", 0.143, 0.4171, 0.9035], ["N", "2i", 0.2704, 0.6326, 0.8377], ["H", "2i", -0.0199, 0.0033, 0.6933], ["H", "2i", 0.0438, 0.5655, 0.6126], ["H", "2i", 0.1119, 0.724, 0.3116], ["H", "2i", 0.1266, 0.3387, 0.971], ["H", "2i", 0.2138, 0.0575, 0.7314], ["H", "2i", 0.3081, 0.5825, 0.5223], ["H", "2i", 0.3108, 0.8918, 0.8476], ["H", "2i", 0.4085, 0.6232, 0.0679], ["H", "2i", 0.4755, 0.1539, 0.0379], ["Cu", "1a", 0, 0, 0], ["Cu", "2i", 0.4188, 0.2455, 0.5675], ["C", "2i", 0.0192, 0.3891, 0.7537], ["C", "2i", 0.0981, 0.5267, 0.7129], ["C", "2i", 0.2932, 0.5649, 0.9527], ["C", "2i", 0.4006, 0.7989, 0.8493], ["C", "2i", 0.4841, 0.7833, 0.718], ["P", "2i", 0.3357, 0.3491, 0.2735], ["P", "2i", 0.3786, 0.9907, 0.2633], ["O", "2i", 0.1111, 0.032, 0.7751], ["O", "2i", 0.1539, 0.2487, 0.1225], ["O", "2i", 0.2137, 0.9098, 0.1015], ["O", "2i", 0.2933, 0.3667, 0.4254], ["O", "2i", 0.2953, 0.0212, 0.3959], ["O", "2i", 0.3286, 0.7122, 0.5655], ["O", "2i", 0.4345, 0.5296, 0.2682], ["O", "2i", 0.4723, 0.1198, 0.7179]], "relaxed_in": "r²SCAN+rVV10", "starting_structure": "a measured one from the Crystallography Open Database"}, "ground_state": {"method": "r²SCAN+rVV10", "program": "dft", "energy_above_hull_meV_per_atom": 209}, "notes_on_the_results": {"notes": ["By their coarse meshes of k-points, the list's energies can be several meV off.", "The magnetic order is undecided, since the lowest states are too close to rank with confidence. One of them has opposed spins and no net moment, and the values are for another. Spins are parallel out to 4.69 Å, and opposed in all of the Cu1–Cu2 pairs at 4.97 Å and in all at 6.00 Å.", "This is the lowest state found from 18 collinear starts. The list's distances and energies, per Cu, are from rougher runs with fewer k-points, on the structure relaxed from parallel spins. With the two compared states relaxed and with the full k-points, this state lies 8.8 meV per Cu below parallel spins. The list leaves out further states, from −7.1 up."]}}